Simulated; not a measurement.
{"step": "Co(CO)3* → Co(CO)2* + CO*", "face": "CoSi₂(110)", "about": "Part of a network of reactions for the thermal atomic layer deposition of CoSi2 on itself. The slab was cut from the crystal at rev-vdW-DF2's lattice (a = 5.349 Å), and is 7.6 Å thick, with its lowest 60% of atoms held and Co and Si outermost. In rev-vdW-DF2 its surface energy is 16% above that of the lowest face that was tried, (111), at chemical potentials midway between those of the film's equilibria with its two neighbouring solids. In rev-vdW-DF2's tests of this slab with Cl, CO and an adatom, a finer k-mesh than the energies' moved an energy of adsorption by up to 0.03 eV (1.8%), a wider cell (where the site was the same) by 0.02 eV (1.3%), and more held layers by 0.03 eV (1.8%), where the percentages are of those energies' mean size.", "method": "Plane-wave PAW DFT in our DFT code. rev-vdW-DF2 made the structures and vibrations, from starts that learned potentials proposed, and r²SCAN+rVV10, optB88-vdW and RPBE are single points on those structures. optB88-vdW is close kin to rev-vdW-DF2, so their agreement shows little, and RPBE has no dispersion, so it binds large fragments too weakly. A star marks what is adsorbed. Each fragment is alone in its cell on a clean face, where a film that grows is crowded and rough. Energies are electronic, with no zero-point energy unless they say so. The slab is Co30Si60, with its lowest 54 atoms held, in a cell of 1.21 nm² by 25 Å, with a dipole correction. Its k-mesh is 2×2 shifted for structures and 3×3 shifted for energies, which are extrapolated from a Gaussian smearing of 0.2 eV. Each energy had a search for lower electronic states. rev-vdW-DF2's also tested for a magnet, and the other methods have spin only where it found one. Wavenumbers are with the slab held still, so by the reduced mass the stretch of a bond to one of its atoms is too low, by up to about half where that atom is much the lighter. Reactants and products are each at their lowest found, and apart, from runs that aren't among those timed here. Atoms count as bonded within 1.22 times the sum of their covalent radii plus 0.1 Å, and hollows of different stacking aren't told apart.", "search": "The learned potential PET-MAD began 18 scans and 40 guesses with the bonds half made, and refined the lowest, which it also tried at 24 other places. Another learned potential climbed from 32 copies of the lowest tops. DFT tried 2 of the lowest paths, and a lower one may exist. Moves between sites and conformers are taken to be faster than the step. One calculator jumped between all these structures, which is the likely cause of any warning on its trajectory's energy.", "known_errors": ["Against 15 barriers of small molecules on Ru, Rh, Ir and NiAl, derived from measurements (three are those of functionals that match molecular beams, one of them RPBE), the mean absolute error was 0.41 eV (46% of the mean size) in rev-vdW-DF2, 0.50 (55%) in r²SCAN+rVV10, 0.35 (39%) in optB88-vdW and 0.16 (18%) in RPBE. On average rev-vdW-DF2 put the 7 from the gas 0.56 eV (77%) too low, the 5 splittings on the surface 0.29 eV (31%) too low and the 3 recombinations 0.28 eV (22%) too high. In rev-vdW-DF2, 29 differences between them of over 0.2 eV (0.87 on average) were 58% off, and 86% had the right sign. So rev-vdW-DF2 missed our pass mark (0.2 eV and 25%, with differences under 50% off and 85% right in sign). RPBE met it. Trends between faces are barely tested. No measured case had a halogen, a precursor or a large ligand, or was on Mo or a silicide.", "In all 26 whole reactions that were checked against tabulated enthalpies (of metal halides, carbonyls and RuO₄), all four methods put the way from the gaseous precursor to the film too far uphill, by a mean 1.6 to 1.9 eV a molecule (47% to 57% of the mean size). Their spread doesn't show this error, and how it's shared among the steps is unknown.", "A random 162 steps were searched again on PET-MAD alone, about three times as hard and from another seed. In rev-vdW-DF2 its top was over 0.1 eV lower (about 14% of a typical barrier) in 24, and that much higher in 11. Only 10 of the lower ones were converged saddles that lead to the products, and those were at most 0.5 eV lower.", "As a test of the program alone, VASP made r²SCAN+rVV10 single points on the same structures for 1099 steps of smaller fragments without spin. Its barriers differed from our DFT code's by a mean 0.004 eV (0.6% of their mean size), and by at most 0.03."], "outcome": "The top is a saddle that was converged on DFT's forces, with a negative curvature along its mode. DFT relaxations from its two sides gave the structures before and after it. Those could stop at 0.05 eV/Å, so either may be a shelf and no true minimum.", "top_above_the_reactants_eV": {"rev-vdW-DF2": 0.31, "r²SCAN+rVV10": 0.44, "optB88-vdW": 0.28, "RPBE": 0.3, "range": "0.16 eV, 48% of their mean size (0.16 eV without RPBE)"}, "reaction_energy_eV": {"rev-vdW-DF2": -0.3, "r²SCAN+rVV10": -0.3, "optB88-vdW": -0.36, "RPBE": -0.39, "range": "0.09 eV, 27% of their mean size (0.06 eV without RPBE)", "signs": "agree"}, "rates": {"about": "By transition-state theory, at kT/h over the highest in free energy of the top and the two sides, with no tunnelling, diffusion or count of equivalent paths. Where two fragments meet, a constant is per site, and is to be multiplied by both coverages. The adsorbate's atoms vibrate harmonically on a rigid slab, with imaginary modes and those under 50 cm⁻¹ raised to that, which understates the entropy of what is loosely bound.", "°C": [200, 300, 400], "forward": {"rev-vdW-DF2_zero_point_change_to_the_top_eV": -0.02, "rev-vdW-DF2_prefactor_over_the_top_at_300_°C_per_s": "7.3e+12", "log10_rate_constant_per_s": {"rev-vdW-DF2": [9.8, 10.4, 10.8], "r²SCAN+rVV10": [8.4, 9.2, 9.8], "optB88-vdW": [10.1, 10.6, 10.9], "RPBE": [9.9, 10.4, 10.8], "range": [1.7, 1.4, 1.1], "range_without_RPBE": [1.7, 1.4, 1.1]}}, "backward": {"rev-vdW-DF2_zero_point_change_to_the_top_eV": -0.02, "rev-vdW-DF2_prefactor_over_the_top_at_300_°C_per_s": "2.7e+12", "log10_rate_constant_per_s": {"rev-vdW-DF2": [6.2, 7.3, 8.1], "r²SCAN+rVV10": [4.7, 6.1, 7.0], "optB88-vdW": [5.8, 7.0, 7.8], "RPBE": [5.3, 6.6, 7.5], "range": [1.5, 1.2, 1.1], "range_without_RPBE": [1.5, 1.2, 1.1]}}}, "in_rev-vdW-DF2": {"apart": {"Co(CO)3*": "Co to 2 Co and 2 Si; C to 1 Co", "Co(CO)2*": "Co to 2 Co and 2 Si", "CO*": "C to 1 Co"}, "along_the_path": {"before": {"eV_against_the_top_on_the_structures_mesh": -0.03, "parting_Co1–C4_Å": 1.96, "bonded": "Co to 1 Co and 2 Si; C to 1 Co"}, "top": {"eV_against_the_top_on_the_structures_mesh": 0.0, "parting_Co1–C4_Å": 2.16, "bonded": "Co to 1 Co and 2 Si; C to 1 Co"}, "after": {"eV_against_the_top_on_the_structures_mesh": -0.31, "parting_Co1–C4_Å": 3.31, "bonded": "Co to 2 Si; C to 1 Co"}}, "at_the_top": {"bonds_to_the_slab_Å": {"Co1–Si(s)": [2.36, 2.67], "Co1–Co(s)": [2.62], "C4–Co(s)": [1.84]}, "own_bonds_Å": {"Co1–C2": 1.79, "C2–O3": 1.15, "Co1–C4": 2.16, "C4–O5": 1.17, "Co1–C6": 1.74, "C6–O7": 1.16}, "bader_charge_e": -0.33, "bader_charges_e": {"Co1": 0.35, "C2": 0.9, "O3": -1.1, "C4": 0.81, "O5": -1.09, "C6": 0.91, "O7": -1.1}, "work_function_eV": {"clean": 5.09, "with_it": 5.49}, "d_band_centre_of_the_bonded_atoms_when_clean_eV": -1.17, "largest_move_of_a_slab_atom_Å": 0.19, "wavenumbers_cm-1": "95i 38 56 59 79 91 92 117 163 277 376 386 399 443 474 477 524 548 1884 1982 2013", "structure_Å": "Co1 0.00 0.00 1.51; C2 0.16 1.38 2.65; O3 0.26 2.16 3.49; C4 -2.08 -0.33 2.01; O5 -2.47 -0.43 3.11; C6 0.63 -1.24 2.57; O7 1.00 -2.02 3.33; Co(s) -2.23 -0.29 0.18; Si(s) -0.38 -1.72 -0.06; Si(s) 2.06 -0.77 0.00"}}, "run_times": ["a search for a fragment's poses with the learned potential PET-MAD (97 atoms): 2,047 s on 16 vCPUs (Intel Xeon).", "a search for a step's saddles with the learned potential PET-MAD (97 atoms): 2,961 s on 16 vCPUs (AMD EPYC).", "rev-vdW-DF2 search for a saddle and its ends in our DFT code, with the learned potential PET-MAD choosing the steps, 2 runs (97 atoms): 778 to 853 s each on 16 vCPUs (AMD EPYC).", "rev-vdW-DF2 relaxation of a slab in our DFT code (90 atoms): 25 s on 16 vCPUs (AMD EPYC).", "rev-vdW-DF2 single point on a slab in our DFT code, with a search for lower electronic states, 3 runs (90 to 97 atoms): 59 to 470 s each on 16 vCPUs (AMD EPYC, Intel Xeon).", "r²SCAN+rVV10 single point on a slab in our DFT code, with a search for lower electronic states, 2 runs (90 to 97 atoms): 132 to 320 s each on 16 vCPUs (AMD EPYC, Intel Xeon).", "optB88-vdW single point on a slab in our DFT code, with a search for lower electronic states, 2 runs (90 to 97 atoms): 154 to 181 s each on 16 vCPUs (Intel Xeon).", "RPBE single point on a slab in our DFT code, with a search for lower electronic states, 2 runs (90 to 97 atoms): 38 to 176 s each on 16 vCPUs (AMD EPYC, Intel Xeon).", "searches for saddles and their ends with a learned potential, and not DFT (97 atoms): 25 s on one shared H100.", "rev-vdW-DF2 force constants of an adsorbate by finite differences in our DFT code, 2 runs (97 atoms): 356 to 441 s each on 16 vCPUs (AMD EPYC, Intel Xeon)."]}